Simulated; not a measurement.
{"series": "dissociative adsorption, as the site changes (reaction: SiHCl₃(g) → SiCl₃* + H*; crystal: 4H-SiC; face: (0001) with bilayer steps; cover of the other sites: H)", "what_changes": "the site", "about": "These values are gathered from the members' own records, and the series may have further members that aren't given here. A pair of members is compared in the methods that have both. The methods disagree on it if two put it in opposite orders, each by more than any stated margin, and it's otherwise too close to tell if one is within that margin. Signs are counted likewise. A percentage is null where the mean size is within the margin. Agreement between methods doesn't show that they're right.", "quantities": [{"quantity": "the adsorption energy, in eV", "methods_and_checks": ["Plane-wave PAW DFT on slabs in the DFT code, with no zero-point terms. A learned potential proposed the structures, r²SCAN+rVV10 converged them, and any other method is a single point on those. This sort of step missed our check against measurements. Against 3 measured activation energies of hydrides' and HCl's sticking on Si(001) and Ge(001), with zero-point terms added and the lowest of our mechanisms for each, r²SCAN+rVV10 was off by 0.33 eV on average (98% of their mean size), and too low in each. On the same structures the error was 0.26 eV (77%) in HSE06-D3(BJ), 0.21 eV (62%) in rev-vdW-DF2, 0.19 eV (57%) in RPBE. An apparent activation energy of sticking is only a rough measure of the saddle's energy from the gas. RPBE has no dispersion term, so can put a state that dispersion binds, as it does a large adsorbed molecule, far too high. The methods' agreement is therefore also counted without it."], "members": [{"member": "at an atom of a step's edge and a top atom bonded to it (bare C and bare Si)", "r²SCAN+rVV10": -0.63, "HSE06-D3(BJ)": -0.81, "rev-vdW-DF2": -0.58, "RPBE": 0.17, "ωB97M-V": -0.75}, {"member": "at an atom of a step's edge and the lower terrace's nearest (bare C and bare Si)", "r²SCAN+rVV10": -0.38, "HSE06-D3(BJ)": -0.58, "rev-vdW-DF2": -0.4, "RPBE": 0.21}, {"member": "at two neighbouring atoms of a step's edge (bare C and bare C)", "note": "Its own record lists a doubt.", "r²SCAN+rVV10": -0.35, "HSE06-D3(BJ)": -0.53, "rev-vdW-DF2": -0.36, "RPBE": 0.21, "ωB97M-V": -0.44}], "agreement": {"margin": 0.03, "all methods but RPBE": {"on_each_member's_sign": {"agree": 3, "disagree": 0}, "on_each_pair's_order": {"agree": 2, "disagree": 0, "too_close_to_tell": 1}}, "all methods": {"on_each_member's_sign": {"agree": 0, "disagree": 3}, "on_each_pair's_order": {"agree": 2, "disagree": 0, "too_close_to_tell": 1}}, "HSE06-D3(BJ) against r²SCAN+rVV10": {"on_each_member's_sign": {"agree": 3, "disagree": 0}, "on_each_pair's_order": {"agree": 2, "disagree": 0, "too_close_to_tell": 1}, "mean_difference": -0.187, "mean_absolute_difference_as_percent_of_the_mean_size": 41.2, "mean_absolute_difference_in_changes_between_members_as_percent_of_their_mean_size": 7.1}, "rev-vdW-DF2 against r²SCAN+rVV10": {"on_each_member's_sign": {"agree": 3, "disagree": 0}, "on_each_pair's_order": {"agree": 2, "disagree": 0, "too_close_to_tell": 1}, "mean_difference": 0.00667, "mean_absolute_difference_as_percent_of_the_mean_size": 5.9, "mean_absolute_difference_in_changes_between_members_as_percent_of_their_mean_size": 25.0}, "ωB97M-V against r²SCAN+rVV10": {"on_each_member's_sign": {"agree": 2, "disagree": 0}, "on_each_pair's_order": {"agree": 1, "disagree": 0}, "mean_difference": -0.105, "mean_absolute_difference_as_percent_of_the_mean_size": 21.4, "mean_absolute_difference_in_changes_between_members_as_percent_of_their_mean_size": 10.7}, "RPBE against r²SCAN+rVV10": {"on_each_member's_sign": {"agree": 0, "disagree": 3}, "on_each_pair's_order": {"agree": 2, "disagree": 0, "too_close_to_tell": 1}, "mean_difference": 0.65, "mean_absolute_difference_as_percent_of_the_mean_size": 143.4, "mean_absolute_difference_in_changes_between_members_as_percent_of_their_mean_size": 85.7}}}, {"quantity": "the reaction energy, in eV", "methods_and_checks": ["Plane-wave PAW DFT on slabs in the DFT code, with no zero-point terms. A learned potential proposed the structures, r²SCAN+rVV10 converged them, and any other method is a single point on those. This sort of step missed our check against measurements. Against 3 measured activation energies of hydrides' and HCl's sticking on Si(001) and Ge(001), with zero-point terms added and the lowest of our mechanisms for each, r²SCAN+rVV10 was off by 0.33 eV on average (98% of their mean size), and too low in each. On the same structures the error was 0.26 eV (77%) in HSE06-D3(BJ), 0.21 eV (62%) in rev-vdW-DF2, 0.19 eV (57%) in RPBE. An apparent activation energy of sticking is only a rough measure of the saddle's energy from the gas. RPBE has no dispersion term, so can put a state that dispersion binds, as it does a large adsorbed molecule, far too high. The methods' agreement is therefore also counted without it."], "members": [{"member": "at an atom of a step's edge and a top atom bonded to it (bare C and bare Si)", "r²SCAN+rVV10": -2.89, "HSE06-D3(BJ)": -3.18, "rev-vdW-DF2": -2.79, "RPBE": -2.02, "ωB97M-V": -2.98}, {"member": "at an atom of a step's edge and the lower terrace's nearest (bare C and bare Si)", "r²SCAN+rVV10": -2.73, "HSE06-D3(BJ)": -3.24, "rev-vdW-DF2": -2.76, "RPBE": -1.61}, {"member": "at two neighbouring atoms of a step's edge (bare C and bare C)", "note": "Its own record lists a doubt.", "r²SCAN+rVV10": -3.24, "HSE06-D3(BJ)": -3.77, "rev-vdW-DF2": -3.37, "RPBE": -2.21, "ωB97M-V": -3.82}], "agreement": {"margin": 0.03, "all methods but RPBE": {"on_each_member's_sign": {"agree": 3, "disagree": 0}, "on_each_pair's_order": {"agree": 2, "disagree": 1}}, "all methods": {"on_each_member's_sign": {"agree": 3, "disagree": 0}, "on_each_pair's_order": {"agree": 2, "disagree": 1}}, "HSE06-D3(BJ) against r²SCAN+rVV10": {"on_each_member's_sign": {"agree": 3, "disagree": 0}, "on_each_pair's_order": {"agree": 2, "disagree": 1}, "mean_difference": -0.443, "mean_absolute_difference_as_percent_of_the_mean_size": 15.0, "mean_absolute_difference_in_changes_between_members_as_percent_of_their_mean_size": 47.1}, "rev-vdW-DF2 against r²SCAN+rVV10": {"on_each_member's_sign": {"agree": 3, "disagree": 0}, "on_each_pair's_order": {"agree": 2, "disagree": 0, "too_close_to_tell": 1}, "mean_difference": -0.02, "mean_absolute_difference_as_percent_of_the_mean_size": 2.9, "mean_absolute_difference_in_changes_between_members_as_percent_of_their_mean_size": 45.1}, "ωB97M-V against r²SCAN+rVV10": {"on_each_member's_sign": {"agree": 2, "disagree": 0}, "on_each_pair's_order": {"agree": 1, "disagree": 0}, "mean_difference": -0.335, "mean_absolute_difference_as_percent_of_the_mean_size": 10.9, "mean_absolute_difference_in_changes_between_members_as_percent_of_their_mean_size": 140.0}, "RPBE against r²SCAN+rVV10": {"on_each_member's_sign": {"agree": 3, "disagree": 0}, "on_each_pair's_order": {"agree": 3, "disagree": 0}, "mean_difference": 1.01, "mean_absolute_difference_as_percent_of_the_mean_size": 34.1, "mean_absolute_difference_in_changes_between_members_as_percent_of_their_mean_size": 49.0}}}]}